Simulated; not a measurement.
{"series": "Ions by the loss of Cl from MoH₅₋ₙClₙ, in the gas", "what_changes": "the number of H ligands that Cl replaces, n", "about": "These values are gathered from the members' own records, and the series may have further members that aren't given here. A pair of members is compared in the methods that have both. The methods disagree on it if two put it in opposite orders, each by more than any stated margin, and it's otherwise too close to tell if one is within that margin. Signs are counted likewise. A percentage is null where the mean size is within the margin. Agreement between methods doesn't show that they're right.", "quantities": [{"quantity": "the threshold at 0 K of dissociative attachment, with the electron on what is lost, in eV", "methods_and_checks": ["A threshold is the least energy that an electron has to bring for the parts at rest, with no barrier or resonance calculated, and a negative one means that the step gives out energy. Single points in PySCF, in a triple-zeta basis with diffuse functions (quadruple zeta for CCSD(T)), on ωB97X-D3(BJ) structures, with a shared spin–orbit shift and, unless the value is vertical, zero-point energy. A member may never have been made. Each ion has the lowest form that any start reached. Other isomers weren't searched for, and may lie lower. Thresholds of attachment aren't checked against measurements."], "members": [{"member": "e⁻ + MoH2Cl3 → MoH2Cl2 + Cl⁻", "ωB97M-V": -0.37, "PBE0-D3(BJ)": -0.21, "r²SCAN-D4": -0.19, "B2GP-PLYP-D3(BJ)": -0.15, "CCSD(T)": -0.22}, {"member": "e⁻ + MoHCl4 → MoHCl3 + Cl⁻", "ωB97M-V": -1.4, "PBE0-D3(BJ)": -1.18, "r²SCAN-D4": -1.05, "B2GP-PLYP-D3(BJ)": -1.11, "CCSD(T)": -1.25}, {"member": "e⁻ + MoCl5 → MoCl4 + Cl⁻", "ωB97M-V": -1.91, "PBE0-D3(BJ)": -1.67, "r²SCAN-D4": -1.49, "B2GP-PLYP-D3(BJ)": -1.49, "CCSD(T)": -1.67}], "agreement": {"margin": 0.05, "all methods": {"on_each_member's_sign": {"agree": 3, "disagree": 0}, "on_each_pair's_order": {"agree": 3, "disagree": 0}}, "PBE0-D3(BJ) against ωB97M-V": {"on_each_member's_sign": {"agree": 3, "disagree": 0}, "on_each_pair's_order": {"agree": 3, "disagree": 0}, "mean_difference": 0.207, "mean_absolute_difference_as_percent_of_the_mean_size": 16.8, "mean_absolute_difference_in_changes_between_members_as_percent_of_their_mean_size": 5.2}, "r²SCAN-D4 against ωB97M-V": {"on_each_member's_sign": {"agree": 3, "disagree": 0}, "on_each_pair's_order": {"agree": 3, "disagree": 0}, "mean_difference": 0.317, "mean_absolute_difference_as_percent_of_the_mean_size": 25.8, "mean_absolute_difference_in_changes_between_members_as_percent_of_their_mean_size": 15.6}, "B2GP-PLYP-D3(BJ) against ωB97M-V": {"on_each_member's_sign": {"agree": 3, "disagree": 0}, "on_each_pair's_order": {"agree": 3, "disagree": 0}, "mean_difference": 0.31, "mean_absolute_difference_as_percent_of_the_mean_size": 25.3, "mean_absolute_difference_in_changes_between_members_as_percent_of_their_mean_size": 13.0}, "CCSD(T) against ωB97M-V": {"on_each_member's_sign": {"agree": 3, "disagree": 0}, "on_each_pair's_order": {"agree": 3, "disagree": 0}, "mean_difference": 0.18, "mean_absolute_difference_as_percent_of_the_mean_size": 14.7, "mean_absolute_difference_in_changes_between_members_as_percent_of_their_mean_size": 5.8}}}, {"quantity": "the threshold at 0 K of dissociative ionisation, in eV", "methods_and_checks": ["A threshold is the least energy that an electron has to bring for the parts at rest, with no barrier or resonance calculated, and a negative one means that the step gives out energy. Single points in PySCF, in a triple-zeta basis with diffuse functions (quadruple zeta for CCSD(T)), on ωB97X-D3(BJ) structures, with a shared spin–orbit shift and, unless the value is vertical, zero-point energy. A member may never have been made. Each ion has the lowest form that any start reached. Other isomers weren't searched for, and may lie lower. The check that follows covers only the members that are marked as within it. On 16 measured thresholds of dissociative ionisation (of halomethanes, three hydrides and three carbonyls), ωB97M-V is off by a mean of 0.25 eV (2.1%), which passes the limit of 3% that was set beforehand, as do its trends."], "members": [{"member": "e⁻ + MoH2Cl3 → MoH2Cl2⁺ (rearranged) + Cl + 2 e⁻", "note": "MoH2Cl2⁺ has 1 new H–H contact at a bonding distance (0.79 Å). So this value isn't comparable with an intact ion's. The methods disagree on the spin of MoH2Cl2⁺: the doublet is lower in r²SCAN-D4, by up to 0.07 eV. The relaxed MoH2Cl2⁺ is taken as the quartet in every method.", "ωB97M-V": 11.94, "PBE0-D3(BJ)": 11.97, "r²SCAN-D4": 12.16, "B2GP-PLYP-D3(BJ)": 12.03, "CCSD(T)": 12.05}, {"member": "e⁻ + MoHCl4 → MoHCl3⁺ + Cl + 2 e⁻", "ωB97M-V": 11.21, "PBE0-D3(BJ)": 11.25, "r²SCAN-D4": 11.27, "B2GP-PLYP-D3(BJ)": 11.15, "CCSD(T)": 11.16}, {"member": "e⁻ + MoCl5 → MoCl4⁺ + Cl + 2 e⁻", "ωB97M-V": 10.65, "PBE0-D3(BJ)": 10.66, "r²SCAN-D4": 10.69, "B2GP-PLYP-D3(BJ)": 10.62, "CCSD(T)": 10.65}], "agreement": {"margin": 0.05, "all methods": {"on_each_member's_sign": {"agree": 3, "disagree": 0}, "on_each_pair's_order": {"agree": 3, "disagree": 0}}, "PBE0-D3(BJ) against ωB97M-V": {"on_each_member's_sign": {"agree": 3, "disagree": 0}, "on_each_pair's_order": {"agree": 3, "disagree": 0}, "mean_difference": 0.0267, "mean_absolute_difference_as_percent_of_the_mean_size": 0.2, "mean_absolute_difference_in_changes_between_members_as_percent_of_their_mean_size": 2.3}, "r²SCAN-D4 against ωB97M-V": {"on_each_member's_sign": {"agree": 3, "disagree": 0}, "on_each_pair's_order": {"agree": 3, "disagree": 0}, "mean_difference": 0.107, "mean_absolute_difference_as_percent_of_the_mean_size": 0.9, "mean_absolute_difference_in_changes_between_members_as_percent_of_their_mean_size": 14.0}, "B2GP-PLYP-D3(BJ) against ωB97M-V": {"on_each_member's_sign": {"agree": 3, "disagree": 0}, "on_each_pair's_order": {"agree": 3, "disagree": 0}, "mean_difference": 0.0, "mean_absolute_difference_as_percent_of_the_mean_size": 0.5, "mean_absolute_difference_in_changes_between_members_as_percent_of_their_mean_size": 11.6}, "CCSD(T) against ωB97M-V": {"on_each_member's_sign": {"agree": 3, "disagree": 0}, "on_each_pair's_order": {"agree": 3, "disagree": 0}, "mean_difference": 0.02, "mean_absolute_difference_as_percent_of_the_mean_size": 0.5, "mean_absolute_difference_in_changes_between_members_as_percent_of_their_mean_size": 12.4}}}, {"quantity": "the threshold at 0 K of dissociative attachment, with the electron on what remains, in eV", "methods_and_checks": ["A threshold is the least energy that an electron has to bring for the parts at rest, with no barrier or resonance calculated, and a negative one means that the step gives out energy. Single points in PySCF, in a triple-zeta basis with diffuse functions (quadruple zeta for CCSD(T)), on ωB97X-D3(BJ) structures, with a shared spin–orbit shift and, unless the value is vertical, zero-point energy. A member may never have been made. Each ion has the lowest form that any start reached. Other isomers weren't searched for, and may lie lower. Thresholds of attachment aren't checked against measurements."], "members": [{"member": "e⁻ + MoH2Cl3 → MoH2Cl2⁻ + Cl", "ωB97M-V": 0.74, "PBE0-D3(BJ)": 0.94, "r²SCAN-D4": 1.11, "B2GP-PLYP-D3(BJ)": 1.01, "CCSD(T)": 0.84}, {"member": "e⁻ + MoHCl4 → MoHCl3⁻ + Cl", "note": "CCSD(T) is unsure, since its triples move it by 0.70 eV for this value.", "ωB97M-V": -0.39, "PBE0-D3(BJ)": -0.07, "r²SCAN-D4": 0.23, "B2GP-PLYP-D3(BJ)": 0.02, "CCSD(T)": -0.21}, {"member": "e⁻ + MoCl5 → MoCl4⁻ + Cl", "note": "CCSD(T) is unsure, since its triples move it by 0.87 eV for this value.", "ωB97M-V": -1.24, "PBE0-D3(BJ)": -0.84, "r²SCAN-D4": -0.43, "B2GP-PLYP-D3(BJ)": -0.65, "CCSD(T)": -0.98}], "agreement": {"margin": 0.05, "all methods": {"on_each_member's_sign": {"agree": 2, "disagree": 1}, "on_each_pair's_order": {"agree": 3, "disagree": 0}}, "PBE0-D3(BJ) against ωB97M-V": {"on_each_member's_sign": {"agree": 3, "disagree": 0}, "on_each_pair's_order": {"agree": 3, "disagree": 0}, "mean_difference": 0.307, "mean_absolute_difference_as_percent_of_the_mean_size": 38.8, "mean_absolute_difference_in_changes_between_members_as_percent_of_their_mean_size": 10.1}, "r²SCAN-D4 against ωB97M-V": {"on_each_member's_sign": {"agree": 2, "disagree": 1}, "on_each_pair's_order": {"agree": 3, "disagree": 0}, "mean_difference": 0.6, "mean_absolute_difference_as_percent_of_the_mean_size": 75.9, "mean_absolute_difference_in_changes_between_members_as_percent_of_their_mean_size": 22.2}, "B2GP-PLYP-D3(BJ) against ωB97M-V": {"on_each_member's_sign": {"agree": 2, "disagree": 0, "too_close_to_tell": 1}, "on_each_pair's_order": {"agree": 3, "disagree": 0}, "mean_difference": 0.423, "mean_absolute_difference_as_percent_of_the_mean_size": 53.6, "mean_absolute_difference_in_changes_between_members_as_percent_of_their_mean_size": 16.2}, "CCSD(T) against ωB97M-V": {"on_each_member's_sign": {"agree": 3, "disagree": 0}, "on_each_pair's_order": {"agree": 3, "disagree": 0}, "mean_difference": 0.18, "mean_absolute_difference_as_percent_of_the_mean_size": 22.8, "mean_absolute_difference_in_changes_between_members_as_percent_of_their_mean_size": 8.1}}}]}